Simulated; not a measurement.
{"material": "amorphous Hf₅₅Y₃₆Al₉ oxide", "nominal_atomic_percent": {"Al": 3.24, "Hf": 19.82, "O": 63.96, "Y": 12.97}, "how_its_cells_were_made": "The learned potential PET-MAD-S 1.6 cooled 6 melts of about 99 atoms (starting temperature 4300 to 4500 K) at 95 to 99 K/ps, with its pressure corrected to DFT's, to 45% of their starting temperature, and then to 300 K in a few ps. VASP, in r²SCAN+rVV10 without spin, then relaxed each glass's atoms and volume at 0 K. Springs kept the hot anions from pairing. So fast a quench leaves more disorder than a real glass has, and the composition may really crystallise or unmix.", "cell": "Number 3 of 6. One cell's values scatter about the glass's.", "atoms_in_the_cell": {"Al": 3, "Hf": 20, "O": 64, "Y": 13}, "structure": {"method": "A learned potential's quench, last relaxed in r²SCAN+rVV10 by our DFT code.", "cubic_cell_side_angstrom": 10.74, "positions_angstrom": {"Al": [[0.08, 5.24, 2.18], [8.52, 4.78, 4.43], [7.54, 7.79, 5.92]], "Hf": [[2.15, 6.5, 4.53], [7.2, 10.54, 4.94], [5.66, 2.75, 4.95], [9.96, 0.12, 0.27], [10.48, 8.59, 4.95], [4.32, 0.61, 7.11], [1.51, 2.37, 1.1], [3.86, 4.92, 7.01], [9.34, 9.65, 7.74], [4.28, 8.94, 4.82], [7.12, 9.09, 10.52], [4.94, 0.67, 1.85], [9.73, 4.03, 10.16], [5.06, 8.06, 8.36], [5.62, 5.97, 4.3], [7.34, 5.05, 7.87], [10.1, 1.34, 3.55], [3.68, 4.8, 2.07], [9.86, 7.53, 10.27], [6.39, 5.67, 0.36]], "O": [[6.56, 9.27, 1.73], [6.1, 8.18, 4.64], [6.17, 6.44, 2.37], [1.11, 0.24, 1.16], [3.72, 6.78, 3.13], [9.26, 3.13, 4.14], [4.15, 9.17, 6.87], [2.29, 8.73, 4.84], [0.93, 7.15, 6.04], [4.07, 6.67, 5.58], [7.99, 4.33, 0.51], [4.15, 6.08, 0.58], [0.19, 9.76, 6.54], [9.24, 7.72, 6.51], [8.93, 5.79, 9.0], [0.09, 6.02, 0.53], [5.95, 4.75, 9.3], [8.49, 8.47, 9.12], [0.11, 10.21, 3.77], [8.8, 4.68, 6.29], [5.05, 1.7, 8.53], [9.36, 5.64, 3.09], [6.09, 1.69, 0.5], [6.58, 6.97, 7.32], [8.09, 0.11, 10.4], [7.99, 7.08, 0.49], [1.19, 2.05, 3.14], [9.67, 8.94, 1.02], [6.86, 4.11, 3.92], [4.31, 10.2, 0.44], [7.46, 9.55, 6.62], [5.78, 4.45, 6.35], [0.6, 2.4, 6.24], [8.27, 3.29, 8.59], [2.5, 4.15, 0.57], [0.61, 7.46, 3.42], [6.0, 9.81, 8.92], [3.74, 6.35, 8.28], [2.53, 0.28, 7.84], [5.44, 4.07, 1.34], [4.27, 4.25, 4.04], [5.13, 10.73, 5.25], [9.1, 1.22, 1.89], [3.86, 2.23, 5.87], [8.52, 8.94, 4.32], [0.06, 9.85, 9.4], [6.25, 1.42, 3.41], [5.74, 7.56, 10.23], [3.57, 2.11, 1.9], [1.64, 4.96, 3.14], [2.11, 4.92, 5.94], [3.94, 9.79, 2.98], [8.92, 0.72, 5.05], [3.2, 8.49, 9.15], [0.62, 7.29, 8.81], [0.43, 4.3, 8.77], [10.59, 2.04, 10.19], [10.62, 3.67, 1.34], [3.16, 3.67, 8.34], [8.96, 0.79, 7.9], [2.26, 8.22, 0.82], [7.59, 6.34, 4.78], [2.54, 1.72, 10.18], [6.8, 1.72, 6.21]], "Y": [[4.51, 8.13, 1.42], [1.4, 2.34, 8.35], [2.43, 10.23, 10.16], [2.08, 3.05, 4.8], [1.67, 9.31, 2.6], [10.53, 5.83, 7.32], [7.43, 2.85, 2.0], [1.93, 8.73, 7.33], [7.11, 1.36, 8.99], [9.13, 2.42, 6.46], [2.3, 6.45, 10.11], [4.36, 3.02, 10.18], [8.06, 7.61, 2.64]]}}, "density": {"method": "The volume that VASP's r²SCAN+rVV10 gave after the learned potential's quench.", "known_error": "It was 4% from the measured density (root mean square) in 45 oxide glasses and dense films.", "g_per_cm3": 7.82}, "thermal_conductivity": {"method": "Calculated by the harmonic theory of Allen and Feldman, in r²SCAN+rVV10 without spin, by our plane-wave PAW DFT code. That relaxed the cell's atoms again at its volume, to 0.003 eV/Å, and found its force constants by perturbation theory, at 500 eV and Γ. They were interpolated to 4×4×4 wavevectors, with the long-ranged forces of the Born charges. A mode's diffusivity sums its couplings to the others by the heat flux, and we gave that sum's delta function a Gaussian's standard deviation of 1.1 meV, which is four spacings of the lower half of the modes. The modes have Bose–Einstein statistics, and the structure is frozen at every temperature. Anharmonicity, the long free paths of sound waves, any electrons' heat and a film's interfaces are left out.", "known_error": "It usually reads low, and it failed its check on films. For about 55 bulk oxide glasses at room temperature, it gave a median 0.8 of the measured value, and 0.65 to 1.1 for eight in ten. About a quarter of those were measured as diffusivities, which we multiplied by our own heat capacities. For 19 oxide and nitride films the median was 0.8 too, but that range was 0.5 to 1.6, and it predicted the changes between one laboratory's films no better than assuming none. In–Zn and In–Ga–Zn oxides read 0.45 to 0.75, and no oxide of Hf or Zr could be checked. Other temperatures are nearly unchecked, and the cold values can be much lower still, as Si₃N₄'s was at 100 K.", "cautions": ["Some of these results are doubtful; see the notes after them."], "at_300_k_w_per_m_k": 0.878, "along_x_y_and_z_at_300_k_w_per_m_k": [0.885, 0.888, 0.86], "by_temperature_w_per_m_k": {"100 K": 0.443, "150 K": 0.608, "200 K": 0.73, "250 K": 0.817, "300 K": 0.878, "400 K": 0.952, "500 K": 0.993, "600 K": 1.02}, "notes_on_the_results": {"cautions": ["In this cell, some interpolated modes away from Γ are imaginary, and are left out."]}}, "dielectric_response": {"method": "Perturbation theory in r²SCAN+rVV10 by our DFT code, on a shifted 2×2×2 mesh, with the ions' part from the harmonic modes at Γ. One soft mode can dominate that part in a cell.", "known_error": "These weren't themselves checked against measurements. In 356 oxide cells both constants were a median 2% above those of a method in VASP, whose static constant erred by about 25% against measured oxides. That one was 1.6 to 1.8 times too high for five of nine films with much La or Zr, and only 0.4 to 0.6 of the four highest measured constants, those of Nb₂O₅, SrTa₂O₆, LaLuO₃ and a bismuth borate.", "electronic_dielectric_constant": 4.22, "static_dielectric_constant": 22.8, "mean_born_charges_e": {"Al": 3.06, "Hf": 4.87, "O": -2.45, "Y": 3.88}}, "run_times": ["r²SCAN+rVV10 relaxation, perturbation theory with a field and Allen–Feldman sums in our DFT code (100 atoms): 705 s on 16 vCPUs (AMD EPYC)."]}